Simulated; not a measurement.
{"material": "amorphous SiO₂/largely crystalline HfO₂ with an oxide layer of 75% Ti and 25% C", "family": "dipole layers between amorphous silica and largely crystalline hafnia", "design": {"dopant": "Ti", "codopant": "C", "share": 25}, "added_cations_1e14_per_cm2": {"C": 1.81, "Ti": 5.44}, "method": "Learned potentials made this structure. NEP89 quenched the two films, and PET-MAD relaxed them, and then, with every mass set to 25 u, melted the middle of the stack at 5000 K, held it at 3200 K for 4.5 ps, cooled it to 1400 K in 9 ps and then to 100 K, and relaxed it. r²SCAN at 500 eV (PAW, Γ point, dipole correction) then relaxed it for up to 12 steps, towards 0.12 eV/Å. Atoms tagged 0 stayed where the potentials put them, and those tagged 2 moved as one body. The undoped stacks' and crystalline oxides' values were calculated beforehand in the DFT code, with the same PAW files. A threshold shift is the vacuum step of a blank, which is the same stack with a layer of HfO₂, less this stack's. In trials with C alone, no chain of bonds joined the silica to the hafnia in 12 of 16 cells. The shift of such a cell is that of two separate faces with the oxide between them, and not of a bonded gate stack. About half of the carbon was free CO₂.", "check_against_measurements": "This method missed its check: for six elements, differences between mean shifts were 0.32 V off, where 0.25 was allowed and predicting no change gives 0.44. That supports a large change's direction, and not its size. The other quantities are unchecked. No measured shift was compared for C. Measured with Ti alone, in other stacks: about +0.25 V for 1 nm of its oxide (Maeng et al., Applied Physics Letters 96, 082905, 2010).", "limits": "There is no silicon channel, gate metal or fixed charge, and the layer was put at the interface by hand. The potentials have no explicit long-range electrostatics. PET-MAD's energies favour large dipoles more than r²SCAN's do, so it probably exaggerates differences between layers. The slab's free faces can set its gap. The melt's height is fixed by an assumed volume for each oxide, which the added thickness mostly repeats.", "note": "This is one small glass. Its step scatters from glass to glass by 0.6 to 1.2 V, depending on the layer, so only the mean of many is a prediction. A state's shares are as the DFT code divides it among the atoms, and another division would give other shares.", "zero_of_the_shifts": "The blank only adds HfO₂ to HfO₂, which should shift nothing, yet its vacuum step lies 0.26 ± 0.05 V from that of the stack with no layer, for an unknown cause. So the zero of these shifts is unsure by about that much, and those from the blank were mostly more negative than the measured ones. This layer's mean shift is negative from the blank and positive from the stack with no layer, so the calculation doesn't show which way it moves a threshold.", "threshold_shift_of_all_cells_V": {"mean": -0.143, "standard_error": 0.059, "cells": 124, "mean_from_the_stack_with_no_layer": 0.131}, "r2SCAN": {"vacuum_step_hafnia_less_silica_eV": -2.088, "slab_gap_eV": 3.166, "highest_filled_state_shares": {"Si": 0.02, "O": 0.93, "Hf": 0.01, "Ti": 0.04, "C": 0.0}, "lowest_empty_state_shares": {"Si": 0.01, "O": 0.2, "Hf": 0.05, "Ti": 0.74, "C": 0.0}, "threshold_shift_V": 0.222, "largest_force_left_eV_per_angstrom": 0.095, "dopants": {"C": {"effective_coordination_number": 2.49, "oxygen_bond_angstrom": 1.221, "share_of_its_oxygens_on_Si": 0.0, "share_of_its_oxygens_on_Hf": 0.4}, "Ti": {"effective_coordination_number": 4.12, "oxygen_bond_angstrom": 1.843, "share_of_its_oxygens_on_Si": 0.58, "share_of_its_oxygens_on_Hf": 0.33}}, "Si_O_Si_bridges": 39, "oxygens_on_one_Si": 18, "O_O_bonds": 0}, "structure_from_the_learned_potentials": {"cell_angstrom": [10.5, 10.5, 29.0], "elements": "Si O O O O Si O Si O O O O O O O O Si O O O O Si Si O Si Si Si Si O O O O O O O O O Si O O O Si Si O O O Si O Si Si Si Si O O Si O O O O O O O Si Si O O Si Si O Si O O O O O O O Hf O O O O O O Hf Hf Hf Hf Hf Hf Hf O O Hf Hf Hf Hf Hf Hf Hf Hf Hf Hf O O O O O Hf O O O Hf O O Hf O O O O O O O O O O O O O Hf O O Hf O O O O O Hf O O O O O Ti O Ti Ti Ti O O O O O O O Ti O O Ti C O O C O O O O", "tags": "000001100110010111111111100010001000000110111110011101001001010011111110221112121112121112222121111112212212211121221112221222122211222211122112111111111111111111111111", "positions_angstrom": [[9.438, 1.567, 7.193], [3.667, 6.087, 7.352], [10.252, 8.343, 5.573], [7.912, 2.169, 7.346], [0.241, 3.894, 8.474], [9.612, 0.546, 12.537], [6.562, 6.338, 14.066], [0.986, 3.529, 7.101], [6.335, 0.138, 7.107], [6.404, 5.605, 11.597], [6.967, 2.524, 11.201], [3.45, 8.221, 8.876], [4.907, 9.695, 5.216], [10.389, 0.859, 11.141], [9.073, 8.654, 8.072], [2.584, 8.306, 11.532], [10.393, 5.262, 12.422], [4.522, 1.54, 11.226], [1.438, 6.18, 9.773], [9.062, 1.37, 16.344], [4.243, 3.932, 9.467], [5.222, 6.49, 10.921], [7.337, 5.464, 12.952], [8.915, 5.872, 12.816], [0.094, 5.216, 9.464], [6.342, 1.71, 7.463], [2.511, 9.424, 8.286], [1.383, 8.343, 5.776], [10.031, 9.561, 16.126], [2.467, 2.821, 7.223], [5.47, 8.047, 7.156], [5.261, 2.635, 6.647], [7.35, 3.926, 13.425], [9.355, 0.16, 6.412], [1.267, 4.969, 6.427], [10.402, 2.577, 6.337], [9.43, 6.233, 8.813], [3.481, 10.419, 5.627], [10.253, 1.352, 8.587], [1.808, 10.41, 9.351], [5.412, 6.527, 9.312], [2.72, 5.62, 6.106], [3.679, 4.496, 16.874], [10.151, 4.642, 10.921], [5.83, 1.832, 8.967], [3.712, 0.07, 13.187], [2.175, 6.766, 11.168], [7.583, 8.795, 5.827], [6.082, 9.27, 6.292], [5.968, 1.469, 10.495], [4.285, 1.543, 12.865], [9.274, 7.84, 9.402], [2.229, 6.995, 5.342], [0.199, 0.549, 13.755], [9.071, 9.065, 6.483], [2.196, 9.582, 5.057], [2.052, 5.846, 20.127], [1.453, 8.596, 7.382], [3.56, 4.339, 5.439], [8.01, 7.862, 10.416], [3.37, 10.364, 7.268], [10.303, 9.029, 10.001], [4.518, 7.212, 8.165], [3.714, 2.834, 6.126], [8.753, 9.681, 12.313], [7.217, 8.87, 18.042], [0.14, 8.132, 16.68], [7.158, 2.469, 12.813], [3.421, 5.743, 17.921], [0.23, 0.139, 9.721], [1.022, 6.434, 12.269], [3.457, 1.497, 5.196], [0.259, 9.757, 21.916], [3.763, 1.983, 22.124], [7.271, 6.122, 18.137], [6.624, 10.471, 10.64], [3.906, 3.363, 18.12], [7.262, 0.511, 23.505], [5.38, 3.357, 20.335], [7.258, 9.756, 21.918], [3.776, 8.367, 18.45], [5.398, 5.907, 19.794], [2.184, 3.262, 20.179], [5.51, 6.918, 23.936], [3.721, 4.732, 19.876], [3.761, 0.509, 23.504], [8.808, 2.436, 18.236], [7.316, 9.95, 19.803], [2.023, 7.221, 18.518], [2.01, 8.348, 22.401], [9.011, 3.101, 22.42], [9.009, 4.475, 23.89], [2.012, 1.661, 23.94], [5.502, 2.012, 18.778], [5.511, 8.348, 22.4], [0.154, 9.753, 19.847], [2.128, 1.993, 18.298], [7.916, 10.1, 16.608], [7.207, 4.823, 19.803], [5.697, 7.406, 18.301], [3.762, 9.875, 19.756], [7.26, 5.767, 23.515], [3.76, 5.768, 23.515], [7.068, 0.928, 18.017], [9.01, 6.916, 23.936], [5.509, 9.722, 23.868], [6.226, 9.476, 13.327], [2.008, 4.475, 23.889], [5.512, 3.099, 22.421], [0.594, 4.252, 13.488], [8.921, 3.231, 20.224], [0.329, 2.891, 18.482], [0.26, 5.767, 23.514], [4.056, 7.825, 14.0], [3.758, 4.507, 21.935], [0.261, 0.511, 23.504], [8.921, 8.735, 20.366], [0.235, 8.454, 18.324], [1.791, 0.499, 19.565], [0.259, 4.509, 21.934], [5.51, 4.476, 23.889], [7.261, 4.509, 21.934], [1.993, 8.574, 20.256], [0.261, 1.986, 22.125], [9.013, 9.72, 23.869], [2.009, 6.917, 23.934], [5.314, 7.417, 16.368], [3.761, 7.231, 22.119], [0.259, 7.23, 22.117], [9.011, 8.346, 22.401], [5.595, 0.612, 20.176], [0.526, 5.747, 18.15], [2.012, 3.1, 22.421], [9.011, 1.66, 23.942], [7.26, 7.23, 22.118], [7.262, 1.985, 22.126], [6.988, 3.395, 18.409], [6.252, 10.414, 15.396], [0.347, 4.539, 19.78], [5.513, 1.66, 23.943], [2.011, 9.722, 23.869], [9.035, 4.174, 17.131], [3.91, 0.823, 18.279], [3.756, 9.756, 21.916], [7.225, 9.066, 11.554], [9.215, 0.501, 19.164], [0.121, 0.739, 15.56], [4.961, 6.406, 14.936], [2.341, 4.05, 14.19], [3.369, 5.41, 14.106], [3.246, 2.649, 13.405], [2.291, 3.328, 10.556], [1.495, 1.172, 16.556], [9.091, 5.647, 19.688], [5.805, 1.819, 13.44], [9.442, 7.113, 16.367], [9.125, 5.827, 17.662], [8.514, 1.629, 13.074], [5.655, 8.621, 20.154], [3.989, 8.847, 12.632], [6.73, 9.626, 14.479], [5.42, 8.037, 11.486], [4.971, 4.789, 16.019], [3.273, 3.621, 10.016], [7.814, 9.028, 14.82], [2.412, 3.845, 16.113], [3.671, 6.034, 11.24], [1.647, 7.683, 16.489]]}, "structure_after_r2SCAN": {"cell_angstrom": [10.5, 10.5, 29.0], "elements": "Si O O O O Si O Si O O O O O O O O Si O O O O Si Si O Si Si Si Si O O O O O O O O O Si O O O Si Si O O O Si O Si Si Si Si O O Si O O O O O O O Si Si O O Si Si O Si O O O O O O O Hf O O O O O O Hf Hf Hf Hf Hf Hf Hf O O Hf Hf Hf Hf Hf Hf Hf Hf Hf Hf O O O O O Hf O O O Hf O O Hf O O O O O O O O O O O O O Hf O O Hf O O O O O Hf O O O O O Ti O Ti Ti Ti O O O O O O O Ti O O Ti C O O C O O O O", "tags": "000001100110010111111111100010001000000110111110011101001001010011111110221112121112121112222121111112212212211121221112221222122211222211122112111111111111111111111111", "positions_angstrom": [[9.438, 1.567, 7.193], [3.667, 6.087, 7.352], [10.252, 8.343, 5.573], [7.912, 2.169, 7.346], [0.241, 3.894, 8.474], [9.531, 0.364, 12.53], [6.355, 6.014, 14.031], [0.986, 3.529, 7.101], [6.335, 0.138, 7.107], [6.341, 5.365, 11.535], [6.996, 2.184, 11.248], [3.45, 8.221, 8.876], [4.907, 9.695, 5.216], [10.313, 0.792, 11.164], [9.073, 8.654, 8.072], [2.531, 8.078, 11.603], [10.276, 5.05, 12.415], [4.484, 1.379, 11.216], [1.398, 6.068, 9.82], [8.939, 0.561, 16.37], [4.022, 3.739, 9.447], [5.152, 6.274, 10.898], [7.218, 5.212, 12.927], [8.797, 5.645, 12.85], [0.035, 5.174, 9.469], [6.342, 1.71, 7.463], [2.511, 9.424, 8.286], [1.383, 8.343, 5.776], [9.977, 8.784, 16.033], [2.467, 2.821, 7.223], [5.47, 8.047, 7.156], [5.261, 2.635, 6.647], [7.227, 3.681, 13.409], [9.355, 0.16, 6.412], [1.267, 4.969, 6.427], [10.402, 2.577, 6.337], [9.43, 6.233, 8.813], [3.481, 10.419, 5.627], [10.253, 1.352, 8.587], [1.784, 10.38, 9.368], [5.351, 6.427, 9.299], [2.72, 5.62, 6.106], [3.548, 3.814, 16.801], [10.025, 4.551, 10.879], [5.833, 1.806, 8.976], [3.682, -0.192, 13.172], [2.118, 6.549, 11.238], [7.583, 8.795, 5.827], [6.082, 9.27, 6.292], [5.918, 1.277, 10.461], [4.242, 1.282, 12.844], [9.262, 7.817, 9.387], [2.229, 6.995, 5.342], [0.109, 0.12, 13.74], [9.071, 9.065, 6.483], [2.196, 9.582, 5.057], [1.886, 5.025, 20.111], [1.453, 8.596, 7.382], [3.56, 4.339, 5.439], [7.965, 7.743, 10.363], [3.37, 10.364, 7.268], [10.273, 8.994, 10.02], [4.518, 7.212, 8.165], [3.714, 2.834, 6.126], [8.592, 9.58, 12.223], [7.064, 8.065, 18.044], [0.015, 7.348, 16.624], [7.114, 2.193, 12.864], [3.307, 4.996, 17.94], [0.202, 0.114, 9.726], [0.954, 6.186, 12.325], [3.457, 1.497, 5.196], [0.08, 8.931, 21.9], [3.585, 1.157, 22.108], [7.086, 5.321, 18.15], [6.433, 10.221, 10.505], [3.744, 2.599, 17.999], [7.084, -0.315, 23.488], [5.186, 2.521, 20.303], [7.079, 8.93, 21.901], [3.592, 7.587, 18.477], [5.231, 5.091, 19.826], [2.034, 2.442, 20.149], [5.331, 6.092, 23.919], [3.564, 3.92, 19.846], [3.583, -0.317, 23.487], [8.64, 1.644, 18.209], [7.151, 9.146, 19.79], [1.853, 6.419, 18.519], [1.832, 7.522, 22.384], [8.832, 2.275, 22.404], [8.83, 3.649, 23.873], [1.833, 0.835, 23.924], [5.335, 1.199, 18.733], [5.332, 7.522, 22.384], [-0.022, 8.933, 19.832], [1.966, 1.208, 18.319], [7.819, 9.292, 16.63], [7.037, 4.012, 19.791], [5.524, 6.615, 18.332], [3.57, 9.09, 19.75], [7.081, 4.941, 23.498], [3.581, 4.942, 23.498], [6.924, 0.124, 18.019], [8.831, 6.09, 23.919], [5.33, 8.896, 23.851], [6.146, 9.182, 13.298], [1.83, 3.649, 23.873], [5.333, 2.273, 22.405], [0.429, 3.946, 13.416], [8.746, 2.426, 20.209], [0.152, 2.096, 18.484], [0.081, 4.941, 23.497], [3.974, 7.515, 14.074], [3.58, 3.681, 21.919], [0.083, -0.315, 23.487], [8.752, 7.921, 20.346], [0.106, 7.697, 18.264], [1.613, -0.311, 19.555], [0.081, 3.683, 21.917], [5.331, 3.65, 23.872], [7.082, 3.683, 21.918], [1.794, 7.754, 20.25], [0.082, 1.16, 22.108], [8.835, 8.894, 23.852], [1.83, 6.091, 23.917], [5.138, 6.816, 16.419], [3.582, 6.405, 22.102], [0.081, 6.404, 22.1], [8.832, 7.52, 22.384], [5.418, -0.201, 20.139], [0.336, 4.96, 18.16], [1.834, 2.274, 22.404], [8.833, 0.834, 23.926], [7.081, 6.404, 22.101], [7.084, 1.159, 22.109], [6.82, 2.593, 18.398], [6.152, 9.793, 15.476], [0.161, 3.74, 19.765], [5.335, 0.834, 23.926], [1.833, 8.896, 23.852], [8.868, 3.401, 17.135], [3.718, 0.042, 18.287], [3.577, 8.93, 21.899], [7.1, 8.881, 11.477], [9.053, -0.32, 19.131], [0.004, 0.014, 15.54], [4.754, 5.956, 14.909], [2.158, 3.682, 14.138], [3.156, 5.077, 14.099], [3.173, 2.37, 13.352], [2.129, 3.076, 10.612], [1.366, 0.48, 16.532], [8.913, 4.855, 19.684], [5.755, 1.521, 13.466], [9.25, 6.387, 16.383], [8.939, 5.058, 17.657], [8.509, 1.446, 13.202], [5.495, 7.805, 20.15], [3.946, 8.56, 12.703], [6.648, 9.164, 14.455], [5.341, 7.794, 11.512], [4.796, 4.222, 15.926], [3.083, 3.395, 10.03], [7.744, 8.53, 14.7], [2.232, 3.322, 16.008], [3.615, 5.809, 11.256], [1.498, 6.813, 16.465]]}, "run_times": ["melt and quench of 2 cells with the learned potential PET-MAD, 64 runs (168 atoms): 2,254 to 6,858 s each on 4 vCPUs (AMD EPYC, Intel Xeon).", "r²SCAN relaxation, 124 runs (168 atoms): 97 to 1,110 s each on 16 vCPUs (AMD EPYC, Intel Xeon).", "HSE06 single point, 4 runs (168 atoms): 434 to 783 s each on 16 vCPUs (AMD EPYC, Intel Xeon)."]}